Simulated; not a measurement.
{"material": "amorphous Si₂Ta₂O₉ on Si₃Ge", "family": "amorphous insulators on silicon, germanium and other cubic channels", "design": {"channel": "Si3Ge", "host": "Ta", "guest": "Si", "share": 0.5, "nitrogen": 0}, "what": "one periodic stack of amorphous Si₂Ta₂O₉ and Si₃Ge(001), with two interfaces", "formula": "Ta18Ge24O97Si82", "method": "A stack is periodic, with two abrupt interfaces on Si₃Ge(001), and has no native oxide, interlayer, hydrogen or fixed charge. The insulator has just enough extra anions to take the electrons of the faces' cut bonds. The channel is an unstrained, ordered cell of eight atoms, and not a random alloy. The insulator was melted and quenched between the faces by the learned potential PET-MAD, with every mass set to 25 u, under restraints that keep the channel whole, its back bonds free of anions, the anions apart and the film unpolarised. Then r²SCAN relaxed it for up to about eight steps at one k-point, with the channel's inner planes held, and lined up the two sides by the potentials at their atoms. The insulator's edges are medians over 6 cells of the glass alone, which PET-MAD quenched and r²SCAN relaxed. They are from PBE0 with 1/ε∞ of exact exchange, in one snapshot of PET-MAD's zero-point and 300 K vibrations. The channel's edges are HSE06's at r²SCAN's lattice, with the valence edge raised as spin–orbit coupling raises r²SCAN's. The code is our DFT code, but for the channel's lattice and spin–orbit shift and the glass's ε∞, which are VASP's.", "check_against_measurements": {"summary": "This method failed its check, against internal photoemission from one group on 12 channels and photoemission from seven groups on silicon. Between channels, a change in the insulator's conduction edge over the channel's valence edge was 0.68 eV off (root mean square), where 0.5 was allowed and predicting no change gives 0.70. A change of insulator was 0.69 eV off for electrons, against 0.64, and 0.87 for holes, against 0.92. Without silica, both were about twice as far off as predicting no change. Against internal photoemission, the conduction edges of insulators other than silica lay 0.5 eV too low on silicon, on average, and 0.5 eV too high on germanium. Barriers for holes were 0.7 eV too high on average, and Al₂O₃'s and HfO₂'s on silicon 0.9 to 2.3 eV too high. Nine of the alloy channels weren't compared, SiGe among them. The channel's gap, which the barrier for electrons subtracts, is unchecked, as are the density, the permittivity and the bonds.", "properties": {}}, "caveats": ["The potential feels no long-range field, and it sets where the ions near the interface end up, and so the interface's dipole. Melting eight pairs again in r²SCAN moved their mean barriers by up to 0.7 eV, and the standard errors leave that out.", "A stack has a gap if r²SCAN gives it over 0.3 eV at its one k-point. The others are averaged in, and the mean is unsound if they are the majority.", "By our own rule, a cell is partly crystallised if its cations' strongest Bragg peak is over half a perfect crystal's. Glassy ones have 0.15 to 0.4 of it, and some lie between.", "The hybrid's gaps of these glasses can miss those of real films by about 2 eV either way. Silica's is 9.9 eV against a measured 8.9 (Afanas'ev and Stesmans, 2000)."], "against_photoemission": "This very pair wasn't compared. In the check's Si₀.₆Hf₀.₄O₂ on Si, the insulator's conduction edge over the channel's valence edge is 0.28 eV above one group's measured value, and the barrier for holes is 1.22 eV above one group's measured value. In the check's SiO₂ on Si, the insulator's conduction edge over the channel's valence edge is 0.11 eV below the median of 3 series of measurements (whose values span 0.2 eV), and the barrier for holes is 1.13 eV above the median of 5 series of measurements (whose values span 0.5 eV). In the check's Ta₂O₅ on Si, the barrier for holes is 0.53 eV above one group's measured value. This design may miss by another amount.", "this_stack": {"electron_barrier_ev": 0.831, "hole_barrier_ev": 5.012, "r2scan_gap_at_one_k_point_ev": 0.397}, "mean_of_all_stacks": {"electron_barrier_ev": 1.018, "hole_barrier_ev": 4.824, "percent_with_a_gap": 60.0}, "partly_crystallised": false, "strongest_bragg_peak_of_the_cations": 0.197, "mean_atom_of_the_channel_faces": {"bonds_to_insulator_anions": 2.125, "bonds_to_insulator_cations": 0.0, "bonds_along_the_face": 0.0, "share_with_under_four_bonds": 0.0}, "largest_force_left_ev_angstrom": 0.26, "quench_ps": 13.8, "structure_from_learned_potential": {"lattice_angstrom": [[10.99, 0.0, 0.0], [0.0, 10.99, 0.0], [0.0, 0.0, 31.261]], "sites_fractional": [["Si", 0.9574, 0.9907, 0.4429], ["Si", 0.2758, 0.2649, 0.438], ["Si", 0.9792, 0.4847, 0.4411], ["Si", 0.2721, 0.7727, 0.4346], ["Si", 0.469, 0.9827, 0.4379], ["Si", 0.7687, 0.2822, 0.4439], ["Si", 0.4656, 0.4781, 0.4353], ["Si", 0.7426, 0.8008, 0.4609], ["Ge", 0.12, 0.3692, 0.3983], ["Si", 0.3784, 0.1287, 0.3935], ["Ge", 0.1115, 0.8796, 0.3997], ["Si", 0.3713, 0.6259, 0.3922], ["Ge", 0.6219, 0.3747, 0.3971], ["Si", 0.8615, 0.1303, 0.3979], ["Ge", 0.6229, 0.8691, 0.3993], ["Si", 0.874, 0.6367, 0.3999], ["Si", 0.996, 0.2453, 0.3529], ["Ge", 0.2449, 0.0011, 0.3524], ["Si", 0.9984, 0.7477, 0.3528], ["Ge", 0.2431, 0.4971, 0.351], ["Si", 0.504, 0.2495, 0.3508], ["Ge", 0.7444, 0.9993, 0.3527], ["Si", 0.5023, 0.7476, 0.3514], ["Ge", 0.7537, 0.5068, 0.3537], ["Si", 0.1236, 0.1264, 0.3076], ["Si", 0.3764, 0.3736, 0.3076], ["Si", 0.1236, 0.6264, 0.3076], ["Si", 0.3764, 0.8736, 0.3076], ["Si", 0.6236, 0.1264, 0.3076], ["Si", 0.8764, 0.3736, 0.3076], ["Si", 0.6236, 0.6264, 0.3076], ["Si", 0.8764, 0.8736, 0.3076], ["Si", 0.9986, 0.0014, 0.2646], ["Si", 0.2514, 0.2486, 0.2646], ["Si", 0.9986, 0.5014, 0.2646], ["Si", 0.2514, 0.7486, 0.2646], ["Si", 0.4986, 0.0014, 0.2646], ["Si", 0.7514, 0.2486, 0.2646], ["Si", 0.4986, 0.5014, 0.2646], ["Si", 0.7514, 0.7486, 0.2646], ["Ge", 0.1236, 0.3736, 0.2207], ["Si", 0.3764, 0.1264, 0.2207], ["Ge", 0.1236, 0.8736, 0.2207], ["Si", 0.3764, 0.6264, 0.2207], ["Ge", 0.6236, 0.3736, 0.2207], ["Si", 0.8764, 0.1264, 0.2207], ["Ge", 0.6236, 0.8736, 0.2207], ["Si", 0.8764, 0.6264, 0.2207], ["Si", 0.9986, 0.2486, 0.1758], ["Ge", 0.2514, 0.0014, 0.1758], ["Si", 0.9986, 0.7486, 0.1758], ["Ge", 0.2514, 0.5014, 0.1758], ["Si", 0.4986, 0.2486, 0.1758], ["Ge", 0.7514, 0.0014, 0.1758], ["Si", 0.4986, 0.7486, 0.1758], ["Ge", 0.7514, 0.5014, 0.1758], ["Si", 0.1236, 0.1264, 0.1318], ["Si", 0.3764, 0.3736, 0.1318], ["Si", 0.1236, 0.6264, 0.1318], ["Si", 0.3764, 0.8736, 0.1318], ["Si", 0.6236, 0.1264, 0.1318], ["Si", 0.8764, 0.3736, 0.1318], ["Si", 0.6236, 0.6264, 0.1318], ["Si", 0.8764, 0.8736, 0.1318], ["Si", 0.9979, 0.0037, 0.0885], ["Si", 0.2522, 0.2495, 0.0885], ["Si", 0.0071, 0.4897, 0.0886], ["Si", 0.2586, 0.7457, 0.0895], ["Si", 0.5004, 0.9989, 0.0875], ["Si", 0.7582, 0.2485, 0.0869], ["Si", 0.5014, 0.4993, 0.0872], ["Si", 0.7517, 0.7469, 0.0909], ["Ge", 0.1184, 0.3545, 0.0409], ["Si", 0.3851, 0.1362, 0.0445], ["Ge", 0.1304, 0.8739, 0.0499], ["Si", 0.3811, 0.6272, 0.043], ["Ge", 0.6299, 0.372, 0.0424], ["Si", 0.8904, 0.1343, 0.0407], ["Ge", 0.6291, 0.8661, 0.0457], ["Si", 0.8777, 0.6193, 0.0513], ["Si", 0.01, 0.2298, 0.9837], ["Ge", 0.235, 0.0233, 0.0063], ["Si", 0.0107, 0.734, 0.0126], ["Ge", 0.2666, 0.4794, 0.0012], ["Si", 0.5373, 0.2234, 0.9982], ["Ge", 0.7474, 0.0081, 0.0029], ["Si", 0.5273, 0.7294, 0.9996], ["Ge", 0.7447, 0.5255, 0.9984], ["Ta", 0.8844, 0.7318, 0.615], ["Ta", 0.8754, 0.4001, 0.6155], ["Si", 0.0655, 0.1025, 0.8999], ["O", 0.7566, 0.8541, 0.6204], ["O", 0.2335, 0.2892, 0.6495], ["O", 0.2261, 0.6951, 0.4758], ["O", 0.9298, 0.3806, 0.8228], ["O", 0.8444, 0.1949, 0.785], ["O", 0.01, 0.8983, 0.8182], ["O", 0.7823, 0.9778, 0.9484], ["O", 0.0205, 0.9671, 0.9116], ["O", 0.8781, 0.168, 0.7007], ["O", 0.2964, 0.4645, 0.7072], ["Si", 0.5739, 0.271, 0.765], ["Si", 0.4538, 0.6154, 0.5708], ["Si", 0.8244, 0.6013, 0.81], ["Ta", 0.9173, 0.584, 0.7115], ["O", 0.2517, 0.8992, 0.5967], ["O", 0.8834, 0.5649, 0.5961], ["O", 0.9209, 0.3576, 0.973], ["O", 0.5477, 0.714, 0.8697], ["O", 0.253, 0.7369, 0.9284], ["Ta", 0.8959, 0.8408, 0.7806], ["O", 0.7285, 0.333, 0.6406], ["Ta", 0.3026, 0.2233, 0.864], ["O", 0.469, 0.7948, 0.958], ["O", 0.2693, 0.1181, 0.8127], ["O", 0.4768, 0.9244, 0.5571], ["Ta", 0.7257, 0.1963, 0.6758], ["O", 0.5579, 0.1305, 0.7817], ["O", 0.3895, 0.8875, 0.8855], ["O", 0.8403, 0.9796, 0.7514], ["O", 0.9182, 0.8225, 0.9853], ["O", 0.1853, 0.3337, 0.8422], ["Si", 0.326, 0.805, 0.7662], ["Ta", 0.3591, 0.3111, 0.6898], ["O", 0.5135, 0.0427, 0.4842], ["O", 0.366, 0.3772, 0.455], ["O", 0.6941, 0.0287, 0.5454], ["O", 0.6438, 0.8523, 0.4969], ["O", 0.214, 0.1292, 0.9023], ["Ta", 0.1285, 0.0317, 0.8018], ["O", 0.6103, 0.0648, 0.6918], ["O", 0.4109, 0.4146, 0.9825], ["O", 0.0192, 0.3169, 0.6185], ["O", 0.0889, 0.5777, 0.7036], ["Ta", 0.4562, 0.0016, 0.6947], ["O", 0.5859, 0.2892, 0.5657], ["O", 0.417, 0.7272, 0.6022], ["O", 0.1539, 0.9712, 0.5247], ["O", 0.7921, 0.52, 0.9404], ["Si", 0.4777, 0.831, 0.8492], ["O", 0.0041, 0.0874, 0.4806], ["O", 0.464, 0.1546, 0.8583], ["O", 0.1093, 0.7208, 0.5521], ["O", 0.1803, 0.5829, 0.8631], ["O", 0.5298, 0.5516, 0.4744], ["O", 0.2958, 0.9591, 0.9589], ["O", 0.4208, 0.8755, 0.7329], ["O", 0.6648, 0.2787, 0.7245], ["O", 0.2798, 0.6809, 0.744], ["O", 0.9977, 0.2005, 0.9298], ["Ta", 0.0799, 0.4727, 0.8325], ["O", 0.4019, 0.7779, 0.809], ["O", 0.4427, 0.9383, 0.6404], ["O", 0.9965, 0.724, 0.9109], ["O", 0.9651, 0.6155, 0.8221], ["O", 0.5508, 0.4928, 0.9154], ["O", 0.0526, 0.5223, 0.4857], ["Ta", 0.7847, 0.2866, 0.8332], ["Ta", 0.0904, 0.8876, 0.5737], ["O", 0.54, 0.2643, 0.9477], ["O", 0.2173, 0.8995, 0.7758], ["O", 0.1526, 0.4947, 0.7769], ["Ta", 0.1777, 0.3115, 0.5893], ["O", 0.0489, 0.1004, 0.7548], ["O", 0.7475, 0.6633, 0.483], ["O", 0.3696, 0.3495, 0.8978], ["O", 0.7731, 0.7436, 0.8045], ["O", 0.4822, 0.3075, 0.6474], ["O", 0.7381, 0.5486, 0.8487], ["O", 0.0435, 0.1134, 0.8483], ["O", 0.5664, 0.9407, 0.8339], ["O", 0.3674, 0.8782, 0.4512], ["O", 0.7129, 0.2466, 0.4916], ["O", 0.1248, 0.1282, 0.9879], ["O", 0.8951, 0.4496, 0.6766], ["Si", 0.4803, 0.3483, 0.5953], ["O", 0.8056, 0.3283, 0.8925], ["O", 0.3417, 0.5844, 0.5395], ["Si", 0.3965, 0.8715, 0.5962], ["O", 0.0046, 0.4714, 0.8999], ["O", 0.9034, 0.8298, 0.5613], ["Si", 0.1296, 0.1088, 0.5069], ["Si", 0.6397, 0.5879, 0.5061], ["O", 0.3499, 0.3047, 0.5771], ["Ta", 0.6631, 0.6175, 0.8984], ["O", 0.033, 0.7962, 0.6288], ["Si", 0.7043, 0.3236, 0.5358], ["Si", 0.902, 0.1156, 0.7483], ["Ta", 0.1744, 0.5956, 0.5215], ["Si", 0.4642, 0.3864, 0.9348], ["O", 0.3524, 0.1312, 0.7013], ["O", 0.1245, 0.1963, 0.5493], ["O", 0.0843, 0.6388, 0.984], ["O", 0.6185, 0.1033, 0.9979], ["Ta", 0.1316, 0.6164, 0.9207], ["O", 0.8368, 0.6839, 0.6723], ["O", 0.8202, 0.5444, 0.7611], ["O", 0.6986, 0.4662, 0.525], ["O", 0.23, 0.1762, 0.4775], ["O", 0.6339, 0.6416, 0.9779], ["O", 0.5758, 0.6579, 0.546], ["O", 0.8756, 0.3825, 0.4545], ["Si", 0.2067, 0.5558, 0.7339], ["Ta", 0.8136, 0.9841, 0.5857], ["O", 0.1503, 0.4606, 0.5646], ["O", 0.7035, 0.1364, 0.8498], ["Si", 0.5725, 0.0883, 0.8324], ["O", 0.4877, 0.4949, 0.5985], ["O", 0.7599, 0.7574, 0.9064], ["Ta", 0.8939, 0.8559, 0.9273], ["O", 0.6422, 0.3451, 0.8045], ["O", 0.2171, 0.4876, 0.9475], ["O", 0.9665, 0.7465, 0.7408], ["O", 0.8262, 0.3125, 0.5647], ["O", 0.4457, 0.3166, 0.7456], ["Si", 0.3488, 0.8457, 0.9332], ["O", 0.9849, 0.0243, 0.5875], ["Si", 0.8902, 0.4087, 0.9248], ["O", 0.7669, 0.0956, 0.6269], ["O", 0.8643, 0.8891, 0.4649], ["Si", 0.5786, 0.9626, 0.5212]]}, "structure_after_r2scan": {"lattice_angstrom": [[10.99, 0.0, 0.0], [0.0, 10.99, 0.0], [0.0, 0.0, 31.261]], "sites_fractional": [["Si", 0.9538, 0.9928, 0.4411], ["Si", 0.2718, 0.2674, 0.4365], ["Si", 0.9745, 0.4853, 0.4385], ["Si", 0.27, 0.7748, 0.4323], ["Si", 0.4652, 0.985, 0.4359], ["Si", 0.7654, 0.2827, 0.4432], ["Si", 0.4609, 0.4818, 0.4345], ["Si", 0.746, 0.7931, 0.4554], ["Ge", 0.1157, 0.3702, 0.3973], ["Si", 0.3764, 0.1327, 0.3928], ["Ge", 0.1082, 0.8817, 0.3992], ["Si", 0.3693, 0.6279, 0.3907], ["Ge", 0.6185, 0.3775, 0.3975], ["Si", 0.8582, 0.1318, 0.3968], ["Ge", 0.6181, 0.8716, 0.3988], ["Si", 0.87, 0.646, 0.4018], ["Si", 0.9948, 0.2443, 0.3519], ["Ge", 0.2452, 0.0015, 0.3521], ["Si", 0.997, 0.7471, 0.3524], ["Ge", 0.2428, 0.4962, 0.3503], ["Si", 0.5041, 0.2506, 0.3503], ["Ge", 0.7433, 0.9984, 0.3518], ["Si", 0.5019, 0.7484, 0.3504], ["Ge", 0.7546, 0.5092, 0.3541], ["Si", 0.1236, 0.1264, 0.3076], ["Si", 0.3764, 0.3736, 0.3076], ["Si", 0.1236, 0.6264, 0.3076], ["Si", 0.3764, 0.8736, 0.3076], ["Si", 0.6236, 0.1264, 0.3076], ["Si", 0.8764, 0.3736, 0.3076], ["Si", 0.6236, 0.6264, 0.3076], ["Si", 0.8764, 0.8736, 0.3076], ["Si", 0.9986, 0.0014, 0.2646], ["Si", 0.2514, 0.2486, 0.2646], ["Si", 0.9986, 0.5014, 0.2646], ["Si", 0.2514, 0.7486, 0.2646], ["Si", 0.4986, 0.0014, 0.2646], ["Si", 0.7514, 0.2486, 0.2646], ["Si", 0.4986, 0.5014, 0.2646], ["Si", 0.7514, 0.7486, 0.2646], ["Ge", 0.1236, 0.3736, 0.2207], ["Si", 0.3764, 0.1264, 0.2207], ["Ge", 0.1236, 0.8736, 0.2207], ["Si", 0.3764, 0.6264, 0.2207], ["Ge", 0.6236, 0.3736, 0.2207], ["Si", 0.8764, 0.1264, 0.2207], ["Ge", 0.6236, 0.8736, 0.2207], ["Si", 0.8764, 0.6264, 0.2207], ["Si", 0.9986, 0.2486, 0.1758], ["Ge", 0.2514, 0.0014, 0.1758], ["Si", 0.9986, 0.7486, 0.1758], ["Ge", 0.2514, 0.5014, 0.1758], ["Si", 0.4986, 0.2486, 0.1758], ["Ge", 0.7514, 0.0014, 0.1758], ["Si", 0.4986, 0.7486, 0.1758], ["Ge", 0.7514, 0.5014, 0.1758], ["Si", 0.1236, 0.1264, 0.1318], ["Si", 0.3764, 0.3736, 0.1318], ["Si", 0.1236, 0.6264, 0.1318], ["Si", 0.3764, 0.8736, 0.1318], ["Si", 0.6236, 0.1264, 0.1318], ["Si", 0.8764, 0.3736, 0.1318], ["Si", 0.6236, 0.6264, 0.1318], ["Si", 0.8764, 0.8736, 0.1318], ["Si", 0.998, 0.0035, 0.0884], ["Si", 0.2508, 0.2509, 0.0887], ["Si", 0.0054, 0.49, 0.089], ["Si", 0.2563, 0.7485, 0.0894], ["Si", 0.4994, 0.9998, 0.0878], ["Si", 0.7565, 0.2506, 0.0869], ["Si", 0.5005, 0.5002, 0.0871], ["Si", 0.7485, 0.7488, 0.0913], ["Ge", 0.12, 0.3607, 0.0408], ["Si", 0.3827, 0.1363, 0.0452], ["Ge", 0.1284, 0.874, 0.048], ["Si", 0.3803, 0.631, 0.0432], ["Ge", 0.6271, 0.3729, 0.0415], ["Si", 0.8873, 0.1342, 0.0413], ["Ge", 0.6271, 0.8679, 0.045], ["Si", 0.873, 0.6187, 0.0528], ["Si", 0.0091, 0.2354, 0.9881], ["Ge", 0.2345, 0.0266, 0.0065], ["Si", 0.0014, 0.7344, 0.0139], ["Ge", 0.2647, 0.487, 0.0024], ["Si", 0.5312, 0.2235, 0.9985], ["Ge", 0.7425, 0.0133, 0.0037], ["Si", 0.5245, 0.7323, 0.9992], ["Ge", 0.742, 0.5275, 0.9997], ["Ta", 0.8758, 0.7239, 0.6137], ["Ta", 0.8711, 0.3919, 0.6181], ["Si", 0.0626, 0.1066, 0.9063], ["O", 0.7424, 0.8395, 0.6159], ["O", 0.2314, 0.2986, 0.6479], ["O", 0.2264, 0.6935, 0.4734], ["O", 0.9066, 0.4141, 0.8225], ["O", 0.849, 0.2026, 0.7914], ["O", 0.0245, 0.8838, 0.8281], ["O", 0.7765, 0.9827, 0.9487], ["O", 0.0213, 0.9721, 0.9201], ["O", 0.868, 0.1258, 0.7101], ["O", 0.2863, 0.4609, 0.711], ["Si", 0.5709, 0.2658, 0.766], ["Si", 0.4506, 0.6171, 0.5705], ["Si", 0.8168, 0.5856, 0.8127], ["Ta", 0.9112, 0.5897, 0.7134], ["O", 0.2426, 0.8915, 0.5926], ["O", 0.8704, 0.5567, 0.597], ["O", 0.9179, 0.3648, 0.9762], ["O", 0.5429, 0.7133, 0.8716], ["O", 0.2422, 0.7498, 0.9324], ["Ta", 0.9042, 0.8135, 0.7936], ["O", 0.7386, 0.3085, 0.6458], ["Ta", 0.2943, 0.227, 0.8664], ["O", 0.4669, 0.7954, 0.9567], ["O", 0.2591, 0.1268, 0.815], ["O", 0.4676, 0.9163, 0.5526], ["Ta", 0.7281, 0.1707, 0.6802], ["O", 0.5484, 0.1295, 0.7853], ["O", 0.378, 0.8824, 0.8841], ["O", 0.8372, 0.9657, 0.7737], ["O", 0.9052, 0.8202, 0.9866], ["O", 0.1688, 0.3382, 0.8461], ["Si", 0.325, 0.804, 0.7673], ["Ta", 0.3526, 0.3123, 0.6899], ["O", 0.5105, 0.0421, 0.4825], ["O", 0.3596, 0.3817, 0.4541], ["O", 0.6821, 0.025, 0.5458], ["O", 0.6439, 0.8503, 0.4932], ["O", 0.2115, 0.1345, 0.9058], ["Ta", 0.1256, 0.0235, 0.8091], ["O", 0.5955, 0.0554, 0.6925], ["O", 0.4027, 0.4128, 0.9835], ["O", 0.0159, 0.3121, 0.6185], ["O", 0.0829, 0.5803, 0.7065], ["Ta", 0.4386, 0.9997, 0.6917], ["O", 0.5815, 0.2894, 0.5663], ["O", 0.4158, 0.7283, 0.6025], ["O", 0.1469, 0.9694, 0.5217], ["O", 0.789, 0.52, 0.9414], ["Si", 0.4768, 0.8304, 0.8504], ["O", 0.9995, 0.0915, 0.4787], ["O", 0.4527, 0.1525, 0.8617], ["O", 0.0983, 0.7184, 0.5467], ["O", 0.1711, 0.5957, 0.8634], ["O", 0.5219, 0.5573, 0.4738], ["O", 0.3042, 0.9711, 0.9586], ["O", 0.4046, 0.872, 0.7288], ["O", 0.6687, 0.2614, 0.7275], ["O", 0.2742, 0.6787, 0.7475], ["O", 0.9957, 0.2125, 0.9329], ["Ta", 0.073, 0.4794, 0.8366], ["O", 0.4147, 0.7805, 0.8068], ["O", 0.4285, 0.9482, 0.6358], ["O", 0.9904, 0.7301, 0.9111], ["O", 0.9559, 0.6343, 0.8221], ["O", 0.5443, 0.4936, 0.9172], ["O", 0.0513, 0.5193, 0.4831], ["Ta", 0.7743, 0.2952, 0.8361], ["Ta", 0.0803, 0.8824, 0.5698], ["O", 0.5301, 0.2636, 0.9477], ["O", 0.2211, 0.8994, 0.7804], ["O", 0.1426, 0.4971, 0.7803], ["Ta", 0.1735, 0.3117, 0.5876], ["O", 0.0421, 0.0867, 0.7626], ["O", 0.7446, 0.6604, 0.4824], ["O", 0.3626, 0.3562, 0.8979], ["O", 0.7602, 0.7291, 0.8077], ["O", 0.4759, 0.3122, 0.6473], ["O", 0.7292, 0.5395, 0.8527], ["O", 0.0379, 0.1091, 0.8543], ["O", 0.566, 0.9434, 0.8389], ["O", 0.3641, 0.88, 0.4495], ["O", 0.7122, 0.2454, 0.4916], ["O", 0.1236, 0.1296, 0.9869], ["O", 0.8908, 0.4558, 0.6772], ["Si", 0.4747, 0.3492, 0.5951], ["O", 0.8094, 0.3265, 0.8947], ["O", 0.3365, 0.5881, 0.54], ["Si", 0.3884, 0.8703, 0.593], ["O", 0.0011, 0.4757, 0.9011], ["O", 0.8954, 0.824, 0.5594], ["Si", 0.1253, 0.1089, 0.505], ["Si", 0.6345, 0.5891, 0.505], ["O", 0.3459, 0.3042, 0.5757], ["Ta", 0.6575, 0.6198, 0.9023], ["O", 0.0265, 0.7891, 0.6252], ["Si", 0.6987, 0.3237, 0.5355], ["Si", 0.8936, 0.0966, 0.7603], ["Ta", 0.172, 0.594, 0.518], ["Si", 0.4567, 0.3876, 0.9361], ["O", 0.3395, 0.1332, 0.6996], ["O", 0.1222, 0.1939, 0.5481], ["O", 0.0696, 0.6382, 0.9837], ["O", 0.6119, 0.1033, 0.996], ["Ta", 0.1267, 0.6267, 0.9231], ["O", 0.8352, 0.6881, 0.6726], ["O", 0.8118, 0.5438, 0.7613], ["O", 0.689, 0.4645, 0.5233], ["O", 0.2261, 0.1772, 0.476], ["O", 0.6312, 0.6442, 0.9766], ["O", 0.5728, 0.6583, 0.5457], ["O", 0.8708, 0.3848, 0.4532], ["Si", 0.1991, 0.5552, 0.7372], ["Ta", 0.8034, 0.9735, 0.5839], ["O", 0.1456, 0.4589, 0.5628], ["O", 0.6925, 0.1469, 0.8526], ["Si", 0.5645, 0.0906, 0.8361], ["O", 0.483, 0.4958, 0.5979], ["O", 0.756, 0.7593, 0.9071], ["Ta", 0.8878, 0.861, 0.9296], ["O", 0.633, 0.3466, 0.8049], ["O", 0.217, 0.4985, 0.948], ["O", 0.957, 0.7512, 0.7433], ["O", 0.8174, 0.3141, 0.566], ["O", 0.4485, 0.3143, 0.7436], ["Si", 0.3463, 0.8522, 0.9339], ["O", 0.9752, 0.0181, 0.5841], ["Si", 0.8897, 0.4099, 0.9275], ["O", 0.769, 0.0735, 0.6305], ["O", 0.8617, 0.8917, 0.4631], ["Si", 0.5742, 0.9555, 0.518]]}, "definitions": "The barrier for holes is the channel's valence edge less the insulator's, and that for electrons is the insulator's conduction edge less the channel's. By our own rule, the glass's valence edge passes over one filled level for every 20 anions, which in oxides usually puts it 0.2 to 0.7 eV under the highest, and with nitrogen can put it further. Its conduction edge passes over up to as many empty levels that are spread over fewer than ten atoms.", "run_times": ["r²SCAN and HSE06 on the channel's crystal in our DFT code (8 atoms): 120 s on 16 vCPUs (Intel Xeon).", "melt, quench and vibrations of the glass with PET-MAD, 6 runs (104 atoms): 1,718 to 2,191 s each on 4 vCPUs (AMD EPYC).", "r²SCAN relaxation of the glass in our DFT code, 6 runs (104 atoms): 182 to 539 s each on 16 vCPUs (AMD EPYC, Intel Xeon).", "levels of the glass in our DFT code, once with HSE06 and twice with dielectric-dependent PBE0, 6 runs (104 atoms): 229 to 577 s each on 16 vCPUs (AMD EPYC, Intel Xeon).", "melt and quench of the insulator on the channel with PET-MAD, 10 runs (221 atoms): 585 to 1,958 s each on 16 vCPUs (AMD EPYC, Intel Xeon).", "r²SCAN relaxation of the stack in our DFT code, 10 runs (221 atoms): 124 to 564 s each on 16 vCPUs (AMD EPYC, Intel Xeon)."]}